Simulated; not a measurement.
{"formula": "CeSc3(BO3)4", "space_group": "R32", "property": "shifts of the vibrations at Γ with pressure", "method": {"name": "harmonic modes at Γ, from force constants by displacements in r²SCAN+U, in cells with 2% less and more volume, with the shape and atoms relaxed, in the same magnetic order", "program": "The DFT code, with our own scripts for the modes and their slopes", "known_error": "We haven't tested a magnet's slopes against measurement, but in 14 insulators without moments, half of 62 measured slopes, all under 10 cm⁻¹ per GPa, were met within 0.4."}, "notes": ["A Grüneisen parameter is −d ln ν/d ln V, and a slope is that times the frequency over the bulk modulus, both at zero pressure and 0 K.", "Under 50 cm⁻¹ neither a Grüneisen parameter nor a slope counts as a value, since a small error in the forces can change them much.", "In our tests, two codes' Grüneisen parameters differed by up to 0.15 for lines above 170 cm⁻¹, and mostly by up to 0.4 for those from 90 to 150, and none under 90 was compared. For a line near 90 cm⁻¹ that pressure softens fast, they were −5.9 and −4.4.", "Polar modes are taken at their transverse frequencies.", "Wavevectors q are in the reciprocal axes of the conventional cell.", "The remaining notes are on the crystal's structure and ground state.", "In our tests on UO₂, CeO₂ and CeF₃, the gap in r²SCAN+U was about 1 to 3 eV too narrow (against the measured gaps in Chen and Kaltsoyannis, J. Phys. Chem. C 126, 11426, 2022; Lukens et al., Chemical Science, 2023; and Itoh et al., Journal of Luminescence, 2009).", "r²SCAN+U can choose the wrong magnetic order, or give one to a crystal that really has none."], "caution": "Some of these results are doubtful; see the notes after them.", "structure": {"cell": {"a": 9.818, "c": 7.959}, "sites": [["Ce", "3a", 0, 0, 0], ["Sc", "9d", 0.4515, 0, 0], ["B", "3b", 0, 0, 0.5], ["B", "9e", 0.5503, 0, 0.5], ["O", "9e", 0.1404, 0, 0.5], ["O", "9e", 0.4101, 0, 0.5], ["O", "18f", 0.0206, 0.8082, 0.1812]], "relaxed_in": "r²SCAN+U (U = 1 eV on Ce)", "starting_structure": "a measured one from the Crystallography Open Database"}, "values": {"highest_mode_slope_cm-1_per_GPa": 5.3, "highest_mode_gruneisen_parameter": 0.63, "least_gruneisen_parameter_of_modes_from_50_cm-1": -1.9, "modes": [{"frequency_cm-1": 35, "symmetry": "A2", "allowed_in": "infrared", "gruneisen_parameter": null, "slope_cm-1_per_GPa": null, "kinetic_energy_and_motion": "O 43%, Ce 40%"}, {"frequency_cm-1": 78, "symmetry": "E", "allowed_in": "Raman and infrared", "gruneisen_parameter": -1.9, "slope_cm-1_per_GPa": -0.9, "kinetic_energy_and_motion": "Ce 52%, O 30%, Sc 15%"}, {"frequency_cm-1": 148, "symmetry": "E", "allowed_in": "Raman and infrared", "gruneisen_parameter": -0.7, "slope_cm-1_per_GPa": -0.7, "kinetic_energy_and_motion": "O 52%, Sc 36%; shifts BO₃ groups"}, {"frequency_cm-1": 161, "symmetry": "A2", "allowed_in": "infrared", "gruneisen_parameter": -0.8, "slope_cm-1_per_GPa": -0.9, "kinetic_energy_and_motion": "O 60%, Sc 31%"}, {"frequency_cm-1": 172, "symmetry": "A1", "allowed_in": "Raman", "gruneisen_parameter": -0.06, "slope_cm-1_per_GPa": -0.1, "kinetic_energy_and_motion": "O 48%, Sc 40%; shifts BO₃ groups"}, {"frequency_cm-1": 172, "symmetry": "E", "allowed_in": "Raman and infrared", "gruneisen_parameter": -0.37, "slope_cm-1_per_GPa": -0.4, "kinetic_energy_and_motion": "O 75%"}, {"frequency_cm-1": 175, "symmetry": "A2", "allowed_in": "infrared", "gruneisen_parameter": 0.28, "slope_cm-1_per_GPa": 0.3, "kinetic_energy_and_motion": "O 75%, Ce 16%; turns BO₃ groups"}, {"frequency_cm-1": 201, "symmetry": "A2", "allowed_in": "infrared", "gruneisen_parameter": -0.38, "slope_cm-1_per_GPa": -0.5, "kinetic_energy_and_motion": "O 63%, Sc 25%"}, {"frequency_cm-1": 225, "symmetry": "E", "allowed_in": "Raman and infrared", "gruneisen_parameter": 1.05, "slope_cm-1_per_GPa": 1.5, "kinetic_energy_and_motion": "O 59%, Sc 27%"}, {"frequency_cm-1": 240, "symmetry": "A2", "allowed_in": "infrared", "gruneisen_parameter": 0.85, "slope_cm-1_per_GPa": 1.3, "kinetic_energy_and_motion": "O 75%"}, {"frequency_cm-1": 246, "symmetry": "E", "allowed_in": "Raman and infrared", "gruneisen_parameter": 0.09, "slope_cm-1_per_GPa": 0.1, "kinetic_energy_and_motion": "O 87%; turns BO₃ groups"}, {"frequency_cm-1": 267, "symmetry": "A2", "allowed_in": "infrared", "gruneisen_parameter": 0.94, "slope_cm-1_per_GPa": 1.6, "kinetic_energy_and_motion": "O 62%, Sc 29%"}, {"frequency_cm-1": 276, "symmetry": "E", "allowed_in": "Raman and infrared", "gruneisen_parameter": 0.39, "slope_cm-1_per_GPa": 0.7, "kinetic_energy_and_motion": "Sc 52%, O 35%"}, {"frequency_cm-1": 294, "symmetry": "E", "allowed_in": "Raman and infrared", "gruneisen_parameter": 0.76, "slope_cm-1_per_GPa": 1.4, "kinetic_energy_and_motion": "O 83%"}, {"frequency_cm-1": 301, "symmetry": "A1", "allowed_in": "Raman", "gruneisen_parameter": 0.65, "slope_cm-1_per_GPa": 1.3, "kinetic_energy_and_motion": "O 63%, Sc 37%"}, {"frequency_cm-1": 329, "symmetry": "E", "allowed_in": "Raman and infrared", "gruneisen_parameter": 1.76, "slope_cm-1_per_GPa": 3.7, "kinetic_energy_and_motion": "O 79%; turns BO₃ groups"}, {"frequency_cm-1": 334, "symmetry": "A2", "allowed_in": "infrared", "gruneisen_parameter": 3.28, "slope_cm-1_per_GPa": 7.1, "kinetic_energy_and_motion": "O 66%, Sc 23%; stretches Sc–O"}, {"frequency_cm-1": 372, "symmetry": "A2", "allowed_in": "infrared", "gruneisen_parameter": 2.59, "slope_cm-1_per_GPa": 6.3, "kinetic_energy_and_motion": "O 60%, Sc 31%; stretches Sc–O"}, {"frequency_cm-1": 374, "symmetry": "E", "allowed_in": "Raman and infrared", "gruneisen_parameter": 2.64, "slope_cm-1_per_GPa": 6.4, "kinetic_energy_and_motion": "O 64%, Sc 28%; stretches Sc–O"}, {"frequency_cm-1": 384, "symmetry": "E", "allowed_in": "Raman and infrared", "gruneisen_parameter": 2.5, "slope_cm-1_per_GPa": 6.2, "kinetic_energy_and_motion": "O 61%, Sc 36%; stretches Sc–O"}, {"frequency_cm-1": 424, "symmetry": "E", "allowed_in": "Raman and infrared", "gruneisen_parameter": 2.06, "slope_cm-1_per_GPa": 5.7, "kinetic_energy_and_motion": "O 71%, Sc 26%; stretches Sc–O"}, {"frequency_cm-1": 456, "symmetry": "A1", "allowed_in": "Raman", "gruneisen_parameter": 2.17, "slope_cm-1_per_GPa": 6.4, "kinetic_energy_and_motion": "O 75%, Sc 20%; stretches Sc–O"}, {"frequency_cm-1": 579, "symmetry": "E", "allowed_in": "Raman and infrared", "gruneisen_parameter": 0.48, "slope_cm-1_per_GPa": 1.8, "kinetic_energy_and_motion": "O 86%; bends BO₃ groups"}, {"frequency_cm-1": 624, "symmetry": "A1", "allowed_in": "Raman", "gruneisen_parameter": 0.56, "slope_cm-1_per_GPa": 2.3, "kinetic_energy_and_motion": "O 90%; bends BO₃ groups"}, {"frequency_cm-1": 626, "symmetry": "E", "allowed_in": "Raman and infrared", "gruneisen_parameter": 0.57, "slope_cm-1_per_GPa": 2.3, "kinetic_energy_and_motion": "O 86%; bends BO₃ groups"}, {"frequency_cm-1": 627, "symmetry": "A2", "allowed_in": "infrared", "gruneisen_parameter": 0.65, "slope_cm-1_per_GPa": 2.6, "kinetic_energy_and_motion": "O 87%; bends BO₃ groups"}, {"frequency_cm-1": 660, "symmetry": "E", "allowed_in": "Raman and infrared", "gruneisen_parameter": 0.57, "slope_cm-1_per_GPa": 2.5, "kinetic_energy_and_motion": "O 83%, B 16%; bends BO₃ groups"}, {"frequency_cm-1": 695, "symmetry": "A2", "allowed_in": "infrared", "gruneisen_parameter": -0.37, "slope_cm-1_per_GPa": -1.6, "kinetic_energy_and_motion": "B 79%, O 21%; bends BO₃ groups"}, {"frequency_cm-1": 733, "symmetry": "E", "allowed_in": "Raman and infrared", "gruneisen_parameter": -0.12, "slope_cm-1_per_GPa": -0.6, "kinetic_energy_and_motion": "B 68%, O 32%; bends BO₃ groups"}, {"frequency_cm-1": 738, "symmetry": "A2", "allowed_in": "infrared", "gruneisen_parameter": -0.18, "slope_cm-1_per_GPa": -0.9, "kinetic_energy_and_motion": "B 75%, O 25%; bends BO₃ groups"}, {"frequency_cm-1": 961, "symmetry": "A1", "allowed_in": "Raman", "gruneisen_parameter": 0.75, "slope_cm-1_per_GPa": 4.7, "kinetic_energy_and_motion": "O 100%; stretches B–O symmetrically"}, {"frequency_cm-1": 970, "symmetry": "E", "allowed_in": "Raman and infrared", "gruneisen_parameter": 0.66, "slope_cm-1_per_GPa": 4.2, "kinetic_energy_and_motion": "O 100%; stretches B–O symmetrically"}, {"frequency_cm-1": 984, "symmetry": "A1", "allowed_in": "Raman", "gruneisen_parameter": 0.69, "slope_cm-1_per_GPa": 4.4, "kinetic_energy_and_motion": "O 99%; stretches B–O symmetrically"}, {"frequency_cm-1": 1221, "symmetry": "E", "allowed_in": "Raman and infrared", "gruneisen_parameter": 0.78, "slope_cm-1_per_GPa": 6.2, "kinetic_energy_and_motion": "B 75%, O 24%; stretches B–O antisymmetrically"}, {"frequency_cm-1": 1241, "symmetry": "E", "allowed_in": "Raman and infrared", "gruneisen_parameter": 0.73, "slope_cm-1_per_GPa": 5.9, "kinetic_energy_and_motion": "B 73%, O 27%; stretches B–O antisymmetrically"}, {"frequency_cm-1": 1247, "symmetry": "A1", "allowed_in": "Raman", "gruneisen_parameter": 0.74, "slope_cm-1_per_GPa": 6.0, "kinetic_energy_and_motion": "B 74%, O 26%; stretches B–O antisymmetrically"}, {"frequency_cm-1": 1272, "symmetry": "A2", "allowed_in": "infrared", "gruneisen_parameter": 0.61, "slope_cm-1_per_GPa": 5.0, "kinetic_energy_and_motion": "B 74%, O 25%; stretches B–O antisymmetrically"}, {"frequency_cm-1": 1289, "symmetry": "E", "allowed_in": "Raman and infrared", "gruneisen_parameter": 0.63, "slope_cm-1_per_GPa": 5.3, "kinetic_energy_and_motion": "B 73%, O 26%; stretches B–O antisymmetrically"}], "bulk_modulus_GPa": 154, "percent_change_of_axes_for_1_percent_of_volume": {"a": 0.2, "c": 0.61}}, "ground_state": {"method": "r²SCAN+U", "program": "dft", "energy_above_hull_meV_per_atom": 0, "magnetic_order": "ferromagnetic", "kind_of_order_is_decided_in_this_method": false}, "notes_on_the_results": {"notes": ["The line at 35 cm⁻¹ would turn imaginary within the range of volume, so its slope holds only close to the relaxed crystal.", "Its harmonic spectrum, by frozen waves, leaves it unsettled whether any mode is imaginary. The lowest came out at 17i cm⁻¹ at q = (1, 0, 0).", "The remaining notes are on the crystal's structure and ground state.", "Learned potentials relaxed some other structures of this formula and put them higher, and DFT didn't calculate them, so one may still be lower.", "The magnetic order is undecided, since the lowest states are too close to rank with confidence."]}, "run_times": {"this_property": ["r²SCAN+U relaxation in a fixed cell, 5 runs (20 atoms, 176 k-points, spin-polarised): from 60 s (2 steps) to 2.1 min (6 steps) on 16 vCPUs (AMD EPYC), summing to 7.7 min.", "r²SCAN+U finite-difference Γ-point phonons with their ground state, 3 runs (20 atoms, 80 k-points, spin-polarised): 18 to 24 min each on 16 vCPUs (Intel Xeon), summing to 65 min.", "Together these used 19 vCPU-hours."]}}